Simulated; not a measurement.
{"formula": "BaAu2SiTe4", "space_group": "I222", "property": "Mössbauer parameters", "of": {"nucleus": "197Au"}, "method": {"name": "r²SCAN+rVV10", "program": "dft", "known_error": "Those of linear gold(I) were 11 to 38% too small, and those of square-planar gold(III) up to 1.9 mm/s off, most of all where the measured one is near zero."}, "notes": ["Spin–orbit coupling is left out, which can move the gradients at and beside Au and Te. In our tests it moved some heavy elements' by next to nothing, and Bi's in Bi₂Se₃ by over half.", "The remaining notes are on the crystal's structure and ground state.", "The ground state's two gaps alone don't show whether spin–orbit coupling has inverted the bands.", "Without spin–orbit coupling, a narrow gap in r²SCAN+rVV10 of a compound of Sb, Te, Hg or Tl can be too wide as well as too narrow."], "values": {"sites": {"Au": {"isomer_shift_mm_per_s": null, "quadrupole_splitting_mm_per_s": -3.82, "Vzz_1e21_V_per_m2": -35.9, "asymmetry": 0.15, "Vzz_axis": "towards a neighbouring Te"}}}, "structure": {"cell": {"a": 7.174, "b": 8.279, "c": 8.738}, "sites": [["Ba", "2a", 0, 0, 0], ["Au", "4j", 0, 0.5, 0.1676], ["Si", "2c", 0, 0, 0.5], ["Te", "8k", 0.201, 0.1814, 0.6653]], "relaxed_in": "r²SCAN+rVV10", "starting_structure": "a calculated one from the Open Quantum Materials Database"}, "ground_state": {"method": "r²SCAN+rVV10", "program": "dft", "energy_above_hull_meV_per_atom": 39, "magnetic_order": "none"}, "notes_on_the_results": {"notes": ["The parameters are for atoms at rest. Velocities are for the γ ray of 77.3 keV. The splitting has the sign of eQVzz, for the ground level's tabulated quadrupole moment Q of +547 mb (Stone, IAEA, INDC(NDS)-0833, 2021).", "At Au the isomer shift comes out as +1.81 mm/s.", "By Löwdin's projections in the DFT code, Au's d orbitals hold 9.77 electrons, and dxy + dx²−y² − (dxz + dyz)/2 − dz² is +0.14, with z along the axis of Vzz. These counts move charge from anions to cations, so they compare only between sites with like neighbours, and to about 0.03 electron. A positive imbalance makes Vzz more positive, but uneven p orbitals, which aren't counted, often outweigh it.", "The isomer shift is against a source in Pt, from the density at the nucleus by a straight line that is fitted to the measured shifts of 12 sites. It misses those by nearly a fifth of their range, so the shift isn't given as a value."]}, "run_times": {"this_property": ["r²SCAN+rVV10 single point with electric field gradients (8 atoms, 144 k-points): 15 s on 4 vCPUs (Intel Xeon).", "r²SCAN+rVV10 single point (8 atoms, 144 k-points): 44 s on 4 vCPUs (AMD EPYC).", "Together these used 3.9 vCPU-minutes."]}}